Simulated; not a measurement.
{"material": "amorphous Ta₀.₆Y₀.₄O₂.₁ on monolayer MoTe₂", "family": "amorphous insulators on monolayer channels", "design": {"channel": "MoTe2", "host": "Ta", "guest": "Y", "share": 0.4, "nitrogen": 0}, "what": "one periodic stack of amorphous Ta₀.₆Y₀.₄O₂.₁ and monolayer MoTe₂, with two interfaces", "formula": "Mo12Ta25Y17H8O92Te24", "method": "A stack is periodic, with one perfect trigonal prismatic sheet of 12 formula units between the two faces of a film of the insulator. The film was melted and quenched alone by the learned potential PET-MAD, with every mass set to 25 u, and four hydrogens on each face, which extra anions balance (two H₂O in an oxide). Restraints kept it within 21 Å, the anions apart, and each hydrogen on an anion near its face. That potential, with D3's dispersion, laid the sheet on the film and set the stack's height. Then r²SCAN+rVV10 relaxed its atoms for up to about eight steps at Γ, and r²SCAN at one other k-point lined up the sheet and the film's middle by the potentials at their atoms. The insulator's edges are medians over 6 cells of the glass alone, which PET-MAD quenched and r²SCAN relaxed. They are from PBE0 with 1/ε∞ of exact exchange, in one snapshot of PET-MAD's zero-point and 300 K vibrations. The sheet is cut from the 2H crystal, as r²SCAN+rVV10 relaxes that. Its edges are the free sheet's in HSE06, each moved as spin–orbit coupling moves r²SCAN's. The code is our DFT code, but for the crystal, the spin–orbit shifts and the glass's ε∞, which are VASP's.", "check_against_measurements": {"summary": "This method failed its check, against 20 barriers for holes by photoemission on MoS₂ and WS₂ of one or more layers. A change of insulator was 1.31 eV off (root mean square), where 0.5 was allowed and predicting no change gives 1.28. The values were 1.0 eV off, and the worst, one each of TiO₂ and ZnO, 2.5 eV. Three changes of channel on silica were 0.95 eV off, against 0.57. Six conduction edges by internal photoemission were from 0.4 eV too low to 1.4 eV too high. These figures are from before hydrogen was tethered to the anions in the melt. The channel's gap, which the barrier for electrons subtracts, is unchecked, as are the density, the permittivity and the bonds.", "properties": {}}, "caveats": ["The barriers rest on the dipoles of the film's faces, which the potential and the assumed amount of hydrogen set, and the standard errors leave that out. The potential feels no long-range field, and nothing keeps a film unpolarised. So a stack's barriers are for the film's middle, between faces whose own can differ by 2 eV. An insulator that is grown on a sheet may meet it quite differently, and its screening of the sheet's gap isn't included.", "A stack has a gap if r²SCAN gives it over 0.3 eV at its one k-point. The others are averaged in, and the mean is unsound if they are the majority.", "By our own rule, a cell is partly crystallised if its cations' strongest Bragg peak is over half a perfect crystal's. Glassy ones have 0.15 to 0.4 of it, and some lie between.", "The hybrid's gaps of these glasses can miss those of real films by about 2 eV either way. Silica's is 9.9 eV against a measured 8.9 (Afanas'ev and Stesmans, 2000).", "The quick quench leaves defects in some films, such as molecules of water, or silicon with under four anions."], "this_stack": {"electron_barrier_ev": 1.052, "hole_barrier_ev": 3.332, "r2scan_gap_at_one_k_point_ev": 1.479}, "mean_of_all_stacks": {"electron_barrier_ev": 1.229, "hole_barrier_ev": 3.156, "percent_with_a_gap": 100.0}, "partly_crystallised": false, "strongest_bragg_peak_of_the_cations": 0.28, "closest_pair_across_without_hydrogen": {"atoms": "Te–O", "angstrom": 3.16}, "hydrogens_on_no_anion": 0, "oxygens_with_two_or_more_hydrogens": 0, "quench_ps": 13.8, "structure_from_learned_potential": {"lattice_angstrom": [[12.271, 0.0, 0.0], [-6.135, 10.627, 0.0], [0.0, 0.0, 25.386]], "sites_fractional": [["Mo", 0.1587, 0.6562, 0.077], ["Te", 0.8236, 0.3234, 0.0058], ["Te", 0.8227, 0.3225, 0.1478], ["Mo", 0.3231, 0.9897, 0.0763], ["Te", 0.9899, 0.6571, 0.0086], ["Te", 0.9914, 0.657, 0.1468], ["Mo", 0.1553, 0.1552, 0.0755], ["Te", 0.8243, 0.823, 0.0055], ["Te", 0.8211, 0.8217, 0.1479], ["Mo", 0.3237, 0.4906, 0.0758], ["Te", 0.9893, 0.1564, 0.0052], ["Te", 0.9902, 0.1556, 0.1471], ["Mo", 0.4909, 0.8239, 0.0759], ["Te", 0.1562, 0.4894, 0.0055], ["Te", 0.1577, 0.4888, 0.1476], ["Mo", 0.4902, 0.3217, 0.0746], ["Te", 0.1538, 0.987, 0.0064], ["Te", 0.1567, 0.9905, 0.1475], ["Mo", 0.6567, 0.6561, 0.0757], ["Te", 0.3227, 0.3235, 0.0046], ["Te", 0.3235, 0.3207, 0.1443], ["Mo", 0.8234, 0.9891, 0.0764], ["Te", 0.4903, 0.6567, 0.0051], ["Te", 0.4911, 0.6574, 0.1463], ["Mo", 0.6566, 0.1566, 0.0762], ["Te", 0.3231, 0.8223, 0.0054], ["Te", 0.3248, 0.8242, 0.1471], ["Mo", 0.8217, 0.4881, 0.0771], ["Te", 0.4897, 0.1544, 0.0045], ["Te", 0.4897, 0.1567, 0.1467], ["Mo", 0.9887, 0.824, 0.0778], ["Te", 0.6578, 0.4894, 0.005], ["Te", 0.6533, 0.4879, 0.1463], ["Mo", 0.9901, 0.3231, 0.0766], ["Te", 0.6576, 0.9902, 0.0054], ["Te", 0.657, 0.9898, 0.1468], ["O", 0.3668, 0.6194, 0.7152], ["O", 0.5185, 0.4863, 0.4774], ["O", 0.2628, 0.9986, 0.5334], ["O", 0.0825, 0.1389, 0.7245], ["Ta", 0.4517, 0.3258, 0.6272], ["O", 0.0559, 0.3954, 0.8148], ["O", 0.394, 0.2172, 0.4653], ["Ta", 0.5659, 0.2809, 0.7866], ["O", 0.9266, 0.1006, 0.8099], ["O", 0.2451, 0.0366, 0.8078], ["Ta", 0.9531, 0.34, 0.653], ["O", 0.5374, 0.6729, 0.4034], ["O", 0.13, 0.7253, 0.3968], ["Ta", 0.281, 0.1577, 0.5287], ["O", 0.9865, 0.5798, 0.7772], ["Y", 0.0342, 0.9906, 0.7878], ["O", 0.9349, 0.4279, 0.3061], ["O", 0.9907, 0.6671, 0.5733], ["O", 0.6677, 0.2726, 0.4777], ["O", 0.3998, 0.2768, 0.7694], ["Ta", 0.2927, 0.8715, 0.4301], ["O", 0.4402, 0.7101, 0.6204], ["O", 0.1147, 0.0857, 0.499], ["Y", 0.3423, 0.1945, 0.382], ["O", 0.0223, 0.303, 0.392], ["Y", 0.7406, 0.4468, 0.3136], ["Y", 0.7015, 0.8228, 0.457], ["O", 0.7096, 0.4768, 0.5284], ["O", 0.9322, 0.9131, 0.665], ["Ta", 0.0857, 0.7206, 0.8328], ["Ta", 0.7812, 0.7736, 0.7015], ["Y", 0.0941, 0.2579, 0.4652], ["Y", 0.8299, 0.5426, 0.624], ["Ta", 0.7371, 0.0506, 0.5752], ["O", 0.6004, 0.9979, 0.3044], ["Ta", 0.7517, 0.0326, 0.3388], ["O", 0.7792, 0.8975, 0.3341], ["O", 0.2589, 0.4614, 0.4454], ["Ta", 0.9677, 0.6923, 0.4173], ["O", 0.8868, 0.1689, 0.2991], ["Ta", 0.4559, 0.7722, 0.3767], ["Ta", 0.8175, 0.4991, 0.7521], ["O", 0.6285, 0.4474, 0.7525], ["O", 0.4825, 0.2065, 0.6558], ["O", 0.9834, 0.86, 0.253], ["O", 0.2029, 0.7564, 0.4921], ["O", 0.7788, 0.7869, 0.5293], ["O", 0.901, 0.9792, 0.4424], ["O", 0.219, 0.3985, 0.7541], ["Y", 0.4153, 0.7979, 0.5455], ["O", 0.5653, 0.9845, 0.5961], ["Y", 0.133, 0.5422, 0.4345], ["O", 0.3368, 0.7078, 0.4288], ["O", 0.1614, 0.326, 0.2927], ["O", 0.4349, 0.9377, 0.4755], ["Y", 0.4401, 0.4786, 0.7505], ["Ta", 0.5128, 0.0939, 0.3248], ["O", 0.6008, 0.6735, 0.7234], ["Ta", 0.5719, 0.3512, 0.4853], ["Ta", 0.1391, 0.8113, 0.5509], ["Ta", 0.5206, 0.7659, 0.6851], ["Ta", 0.0635, 0.2576, 0.7709], ["O", 0.5078, 0.6778, 0.5113], ["O", 0.4698, 0.2836, 0.552], ["O", 0.1533, 0.1986, 0.8239], ["O", 0.4738, 0.2157, 0.8506], ["O", 0.2251, 0.7238, 0.8026], ["O", 0.7837, 0.7004, 0.6203], ["Ta", 0.0479, 0.9775, 0.4317], ["O", 0.3728, 0.3917, 0.6736], ["Ta", 0.5927, 0.5506, 0.3979], ["O", 0.9415, 0.5468, 0.4528], ["O", 0.2612, 0.3161, 0.5155], ["Y", 0.6244, 0.5961, 0.5574], ["O", 0.6482, 0.5658, 0.3287], ["Y", 0.6362, 0.0815, 0.4573], ["O", 0.0237, 0.8234, 0.4735], ["O", 0.3691, 0.1034, 0.3122], ["Ta", 0.3116, 0.482, 0.3195], ["Ta", 0.0216, 0.3284, 0.3232], ["Y", 0.0747, 0.1213, 0.6404], ["O", 0.7497, 0.6669, 0.4263], ["O", 0.989, 0.589, 0.8817], ["O", 0.2607, 0.1861, 0.6035], ["O", 0.692, 0.8425, 0.6556], ["O", 0.2423, 0.9888, 0.4186], ["O", 0.6326, 0.2465, 0.2969], ["O", 0.4495, 0.9875, 0.8671], ["O", 0.4136, 0.665, 0.3177], ["O", 0.8865, 0.0248, 0.5844], ["O", 0.8304, 0.6418, 0.7114], ["O", 0.0153, 0.8087, 0.8048], ["O", 0.8047, 0.5922, 0.253], ["Y", 0.2833, 0.5026, 0.6317], ["Y", 0.577, 0.0927, 0.6701], ["O", 0.6175, 0.4614, 0.6258], ["O", 0.9497, 0.2703, 0.7232], ["O", 0.2832, 0.1413, 0.9036], ["O", 0.7444, 0.3715, 0.8062], ["O", 0.0255, 0.385, 0.4891], ["O", 0.3959, 0.4253, 0.8416], ["O", 0.5174, 0.906, 0.7064], ["O", 0.0481, 0.9086, 0.5785], ["Ta", 0.3601, 0.5037, 0.5077], ["O", 0.8319, 0.4178, 0.6944], ["O", 0.7802, 0.1644, 0.6394], ["O", 0.1825, 0.8546, 0.8864], ["O", 0.6612, 0.9394, 0.5143], ["O", 0.7841, 0.1797, 0.5285], ["O", 0.1001, 0.4974, 0.6725], ["O", 0.3769, 0.4903, 0.2506], ["Y", 0.8634, 0.3914, 0.5131], ["O", 0.6107, 0.9086, 0.4016], ["O", 0.8847, 0.613, 0.3543], ["O", 0.3858, 0.8854, 0.3635], ["O", 0.5266, 0.1291, 0.3944], ["O", 0.8372, 0.8622, 0.7617], ["Ta", 0.8838, 0.8638, 0.5879], ["O", 0.7798, 0.1326, 0.3971], ["O", 0.1458, 0.1405, 0.3986], ["O", 0.5923, 0.39, 0.4062], ["O", 0.1727, 0.508, 0.3433], ["Ta", 0.3253, 0.2561, 0.8385], ["O", 0.4232, 0.477, 0.5793], ["O", 0.2707, 0.5642, 0.5471], ["O", 0.8913, 0.4046, 0.5988], ["O", 0.0639, 0.2931, 0.6227], ["O", 0.2589, 0.809, 0.5921], ["O", 0.5693, 0.1584, 0.7496], ["Y", 0.8458, 0.7615, 0.3114], ["O", 0.9881, 0.8531, 0.3764], ["Y", 0.172, 0.5571, 0.7541], ["Ta", 0.3106, 0.0189, 0.8695], ["O", 0.39, 0.4166, 0.3618], ["H", 0.8824, 0.6232, 0.2337], ["H", 0.0632, 0.9303, 0.2631], ["H", 0.9928, 0.5169, 0.3112], ["H", 0.3405, 0.4136, 0.2301], ["H", 0.9803, 0.3862, 0.8305], ["H", 0.8421, 0.0606, 0.7962], ["H", 0.43, 0.9029, 0.8592], ["H", 0.9815, 0.5994, 0.9191]]}, "structure_after_r2scan": {"lattice_angstrom": [[12.271, 0.0, 0.0], [-6.135, 10.627, 0.0], [0.0, 0.0, 25.386]], "sites_fractional": [["Mo", 0.1366, 0.6259, 0.079], ["Te", 0.7919, 0.2925, 0.006], ["Te", 0.7902, 0.291, 0.1522], ["Mo", 0.2819, 0.9496, 0.0775], ["Te", 0.9562, 0.6247, 0.015], ["Te", 0.9583, 0.6258, 0.1437], ["Mo", 0.1326, 0.1263, 0.078], ["Te", 0.7915, 0.7928, 0.0061], ["Te", 0.7905, 0.7921, 0.1519], ["Mo", 0.2836, 0.4527, 0.0795], ["Te", 0.9566, 0.1261, 0.0114], ["Te", 0.9576, 0.1252, 0.1461], ["Mo", 0.4589, 0.8027, 0.0785], ["Te", 0.1256, 0.4591, 0.0064], ["Te", 0.1254, 0.4597, 0.1524], ["Mo", 0.4569, 0.3009, 0.0776], ["Te", 0.1228, 0.9595, 0.0056], ["Te", 0.127, 0.9612, 0.1507], ["Mo", 0.6345, 0.6253, 0.0786], ["Te", 0.2901, 0.2956, 0.0061], ["Te", 0.2909, 0.2913, 0.1501], ["Mo", 0.7814, 0.9496, 0.0788], ["Te", 0.4589, 0.6264, 0.0116], ["Te", 0.4608, 0.6291, 0.1459], ["Mo", 0.6345, 0.125, 0.0783], ["Te", 0.2918, 0.7911, 0.0055], ["Te", 0.2927, 0.7944, 0.1513], ["Mo", 0.7777, 0.4459, 0.0793], ["Te", 0.4584, 0.1251, 0.0108], ["Te", 0.458, 0.1253, 0.1448], ["Mo", 0.9582, 0.8046, 0.0793], ["Te", 0.6237, 0.4584, 0.0054], ["Te", 0.621, 0.4567, 0.1516], ["Mo", 0.9583, 0.3025, 0.0792], ["Te", 0.625, 0.9589, 0.0055], ["Te", 0.6248, 0.9594, 0.1515], ["O", 0.3759, 0.6266, 0.7134], ["O", 0.5234, 0.4929, 0.4751], ["O", 0.2857, 0.019, 0.5296], ["O", 0.0913, 0.1405, 0.7166], ["Ta", 0.4618, 0.3336, 0.6259], ["O", 0.0602, 0.392, 0.8084], ["O", 0.4021, 0.233, 0.4629], ["Ta", 0.5844, 0.293, 0.785], ["O", 0.9447, 0.1061, 0.8054], ["O", 0.272, 0.0547, 0.8072], ["Ta", 0.9659, 0.3488, 0.6469], ["O", 0.5392, 0.6792, 0.4016], ["O", 0.1427, 0.7381, 0.4001], ["Ta", 0.2934, 0.1787, 0.5259], ["O", 0.0022, 0.5896, 0.7748], ["Y", 0.0567, 0.0014, 0.7829], ["O", 0.9215, 0.4152, 0.32], ["O", 0.9801, 0.7287, 0.5777], ["O", 0.6722, 0.2745, 0.4782], ["O", 0.4188, 0.2884, 0.7667], ["Ta", 0.3057, 0.8901, 0.4324], ["O", 0.4574, 0.7204, 0.6189], ["O", 0.1258, 0.1012, 0.4976], ["Y", 0.3489, 0.1959, 0.3795], ["O", 0.9904, 0.2442, 0.3936], ["Y", 0.7433, 0.4441, 0.3205], ["Y", 0.7133, 0.8329, 0.454], ["O", 0.7194, 0.4874, 0.5249], ["O", 0.9397, 0.909, 0.6585], ["Ta", 0.1064, 0.7324, 0.8311], ["Ta", 0.7904, 0.7863, 0.6995], ["Y", 0.1021, 0.267, 0.4635], ["Y", 0.8343, 0.5538, 0.6238], ["Ta", 0.7541, 0.0545, 0.572], ["O", 0.5875, 0.9838, 0.3004], ["Ta", 0.7435, 0.0296, 0.3327], ["O", 0.7753, 0.8958, 0.3366], ["O", 0.2678, 0.4721, 0.4437], ["Ta", 0.9814, 0.7054, 0.4209], ["O", 0.8794, 0.1607, 0.2931], ["Ta", 0.4588, 0.7778, 0.3781], ["Ta", 0.8338, 0.5127, 0.7495], ["O", 0.6454, 0.4617, 0.7522], ["O", 0.4938, 0.2143, 0.6535], ["O", 0.9807, 0.8679, 0.2587], ["O", 0.2127, 0.778, 0.4949], ["O", 0.7934, 0.7918, 0.526], ["O", 0.909, 0.994, 0.4423], ["O", 0.2295, 0.4027, 0.7486], ["Y", 0.4391, 0.8135, 0.5435], ["O", 0.5818, 0.989, 0.5954], ["Y", 0.151, 0.568, 0.4446], ["O", 0.3544, 0.7282, 0.4359], ["O", 0.1532, 0.3164, 0.3024], ["O", 0.4467, 0.9553, 0.478], ["Y", 0.4552, 0.4899, 0.75], ["Ta", 0.514, 0.0931, 0.3261], ["O", 0.6103, 0.6833, 0.7226], ["Ta", 0.583, 0.3609, 0.4831], ["Ta", 0.1611, 0.851, 0.552], ["Ta", 0.5287, 0.7779, 0.6853], ["Ta", 0.0745, 0.2595, 0.7633], ["O", 0.5217, 0.6888, 0.5101], ["O", 0.4821, 0.2969, 0.55], ["O", 0.1712, 0.207, 0.8155], ["O", 0.4957, 0.2327, 0.8495], ["O", 0.24, 0.7195, 0.8038], ["O", 0.773, 0.7063, 0.6199], ["Ta", 0.0547, 0.9896, 0.4314], ["O", 0.3916, 0.4074, 0.6722], ["Ta", 0.5941, 0.5561, 0.3961], ["O", 0.9592, 0.5686, 0.4627], ["O", 0.2721, 0.3301, 0.5141], ["Y", 0.6323, 0.6056, 0.5546], ["O", 0.6494, 0.5685, 0.3277], ["Y", 0.6436, 0.0883, 0.4548], ["O", 0.0325, 0.8416, 0.4772], ["O", 0.3724, 0.1004, 0.3095], ["Ta", 0.298, 0.4726, 0.3281], ["Ta", 0.006, 0.3089, 0.3301], ["Y", 0.0768, 0.1165, 0.6314], ["O", 0.7501, 0.6769, 0.4241], ["O", 0.0033, 0.6186, 0.8831], ["O", 0.277, 0.2064, 0.6011], ["O", 0.7047, 0.8696, 0.6646], ["O", 0.2444, 0.9976, 0.4189], ["O", 0.6331, 0.246, 0.2997], ["O", 0.475, 0.0058, 0.8664], ["O", 0.3848, 0.6556, 0.3248], ["O", 0.8887, 0.0136, 0.5805], ["O", 0.8429, 0.6521, 0.7074], ["O", 0.0483, 0.8245, 0.7969], ["O", 0.8148, 0.5885, 0.26], ["Y", 0.2983, 0.5145, 0.6313], ["Y", 0.5881, 0.1003, 0.6678], ["O", 0.6284, 0.4681, 0.6228], ["O", 0.9613, 0.2744, 0.7156], ["O", 0.3013, 0.1579, 0.9009], ["O", 0.7628, 0.3831, 0.8029], ["O", 0.0323, 0.3929, 0.4846], ["O", 0.4066, 0.4339, 0.8389], ["O", 0.5146, 0.9129, 0.7052], ["O", 0.0897, 0.9619, 0.5822], ["Ta", 0.3717, 0.5166, 0.5056], ["O", 0.8453, 0.4297, 0.6913], ["O", 0.794, 0.1789, 0.6325], ["O", 0.2069, 0.8703, 0.8821], ["O", 0.6635, 0.9431, 0.5121], ["O", 0.8035, 0.1822, 0.5231], ["O", 0.1149, 0.5033, 0.6684], ["O", 0.3602, 0.484, 0.2588], ["Y", 0.868, 0.392, 0.511], ["O", 0.617, 0.9164, 0.4012], ["O", 0.889, 0.6142, 0.3625], ["O", 0.3893, 0.8922, 0.3657], ["O", 0.5099, 0.1306, 0.396], ["O", 0.8583, 0.8733, 0.7592], ["Ta", 0.9089, 0.8487, 0.5825], ["O", 0.7498, 0.1456, 0.3819], ["O", 0.1553, 0.1495, 0.3978], ["O", 0.6124, 0.4039, 0.4057], ["O", 0.15, 0.4841, 0.3564], ["Ta", 0.3402, 0.2648, 0.8356], ["O", 0.4313, 0.4876, 0.5769], ["O", 0.2827, 0.5816, 0.543], ["O", 0.9115, 0.4304, 0.5947], ["O", 0.069, 0.2971, 0.6146], ["O", 0.2622, 0.8277, 0.5955], ["O", 0.5859, 0.1707, 0.7466], ["Y", 0.8463, 0.76, 0.3145], ["O", 0.9922, 0.8581, 0.3793], ["Y", 0.1798, 0.5594, 0.7525], ["Ta", 0.335, 0.0356, 0.8696], ["O", 0.395, 0.4175, 0.3656], ["H", 0.8877, 0.6131, 0.2381], ["H", 0.0608, 0.9417, 0.2646], ["H", 0.9861, 0.5027, 0.3244], ["H", 0.3229, 0.4095, 0.2367], ["H", 0.9811, 0.3762, 0.8231], ["H", 0.858, 0.0609, 0.7943], ["H", 0.4558, 0.9206, 0.8594], ["H", 0.9616, 0.5941, 0.9188]]}, "definitions": "The barrier for holes is the channel's valence edge less the insulator's, and that for electrons is the insulator's conduction edge less the channel's. By our own rule, the glass's valence edge passes over one filled level for every 20 anions, which in oxides usually puts it 0.2 to 0.7 eV under the highest, and with nitrogen can put it further. Its conduction edge passes over up to as many empty levels that are spread over fewer than ten atoms.", "run_times": ["r²SCAN and HSE06 on the channel in our DFT code, 2 runs (3 to 12 atoms): 17 to 235 s each on 16 vCPUs (AMD EPYC, Intel Xeon).", "melt, quench and vibrations of the glass with PET-MAD, 6 runs (99 atoms): 1,060 to 2,200 s each on 4 vCPUs (AMD EPYC, Intel Xeon).", "r²SCAN relaxation of the glass in our DFT code, 6 runs (99 atoms): 220 to 513 s each on 16 vCPUs (AMD EPYC, Intel Xeon).", "levels of the glass in our DFT code, once with HSE06 and twice with dielectric-dependent PBE0, 6 runs (99 atoms): 176 to 459 s each on 16 vCPUs (AMD EPYC, Intel Xeon).", "melt and quench of the film with PET-MAD, 16 runs (142 atoms): 1,502 to 2,616 s each on 4 vCPUs (AMD EPYC, Intel Xeon).", "relaxation of the sheet on the film with PET-MAD and D3, 16 runs (178 atoms): 366 to 840 s each on 4 vCPUs (AMD EPYC, Intel Xeon).", "r²SCAN+rVV10 relaxation of the stack in our DFT code, 16 runs (178 atoms): 103 to 316 s each on 16 vCPUs (AMD EPYC, Intel Xeon)."]}